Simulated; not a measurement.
{"capacitor": "A film of polar (Pca2₁) Hf₀.₅Zr₀.₅O₂ (111), 6 cation planes thick, at the polar bulk's lattice, between Ir(111) electrodes, with 1/2 N added for each outermost cation at the top face", "model": "It's a periodic stack at 0 K, which starts as one domain with abrupt, coherent interfaces, though the search may move their outermost anions. One slab of the electrode joins the film's top to the next image's bottom, which shorts the capacitor. The cell's area is 45.3 Å², each plane has 4 of the film's cations, and the electrodes are strained onto it. The alloy is one ordered arrangement, with the same composition in every layer, so its gap can differ from a random alloy's. Unless a change is named, the film starts stoichiometric, with each face ending in a whole plane of O, one for each outermost cation. Its polar axis is at about 55° to its normal. Polarisation is counted from the cubic fluorite's, with every O kept between its two planes of cations.", "method": "Plane-wave PAW DFT in VASP 6.6.1 at 520 eV, with 4 irreducible k-points, Gaussian smearing of 0.15 eV and no spin. For each face the learned potential PET-MAD proposed structures, from a basin-hopping search of the registry and the outermost atoms' places, at one orientation of the electrode. Where it found several low ones, they were ranked by three DFT steps each, in a film of 4 cation planes whose middle was held as in the bulk. The whole stack's atoms and its third cell vector were then relaxed in r²SCAN+rVV10, with PET-MAD proposing the steps. Every other method is a single point on that structure. A barrier is the distance from the Fermi level to the film's band edge, extrapolated to its outermost cations along the straight line of the electrostatic potential at its middle's atoms, whose slope is the field. In a polar (001) fluorite that line is fitted with a tail from each face, which falls to 31% a plane, so its field is the one that the middle would have without the faces' distortions. r²SCAN+rVV10's edges are those of a crystal that repeats the film's middle, on a Γ-centred mesh and without spin–orbit coupling. Each other method's edges are those, moved by its difference from r²SCAN+rVV10 in the bulk. r²SCAN+rVV10, PBEsol, LDA and RPBE, whose gaps are too small, are each self-consistent in the whole stack, as is TASK, whose gap is wider. The values with HSE06's edges keep r²SCAN+rVV10's potential and Fermi level in the stack. The polarisation is the Berry phase of the crystal that repeats the middle, and the displacement field adds the electrons' response to the film's field, by PBEsol's optical permittivity. A layer's offset is null where it lacks a fifth or more of the bulk's anions. A contact is a pair within 1.2 times the sum of its covalent radii, and isn't a bond where anions lie between two metals.", "known_errors": "These ideal interfaces miss our marks against measured ones, which are rough, oxidised and full of defects. Our 52 barriers with HSE06's edges are a mean of 0.6 eV (28%) off, counting three that we couldn't calculate as wholly wrong, and their changes between electrodes 0.47 eV (94%), with 71% of signs right. In GaN the Fermi level always came out too near the valence band, by up to 1.2 eV. In our own tests, HSE06 in the whole stack differed from its edges alone by a mean of 0.15 eV, and by up to 0.7 (25%). An electrode twice as thick moved two stacks' barriers by up to 0.07 eV (3%), and Quantum ESPRESSO matched VASP's PBEsol barriers to a mean of 0.01 eV (under 1%). The barriers' changes on switching also miss our mark. Eight are a mean of 0.7 eV (130%) from measured ones, which is worse than guessing no change. SrRuO₃'s screening length on BaTiO₃ is 2.1 and 3.4 times two measured ones. An electrode twice as thick moved two stacks' changes by 0.05 eV (14 and 10%). The four built-in voltages that we checked against measurements were a mean of 1.3 V (about 190%) off, and two had the wrong sign. These energies have no measured values to be checked against. Faces of nearly the same energy can have very different barriers, and the search can miss a lower one. Between HfO₂, Hf₀.₅Zr₀.₅O₂ and ZrO₂ on one electrode, beyond the usual shift between those films, 30% of the barriers differed by over 0.25 eV (14% of their mean), and the worst by 2.5 eV, which can reverse the change on switching. So such a difference may come from the face that was found, and not from the film or electrode.", "the_film's_bulk": {"lattice": "stress-free", "atoms_in_its_cell": 12, "that_cell's_r²SCAN+rVV10_edges_A": [5.245, 5.035, 5.057], "angles_deg": [90.0, 90.0, 90.0], "gaps_eV": {"r²SCAN+rVV10": 4.59, "PBEsol": 4.03, "LDA": 3.97, "RPBE": 4.14, "TASK": 5.33, "HSE06": 5.75}, "the_polar_phase's_r²SCAN+rVV10_polarisation_across_the_film_uC_per_cm2": 31.9, "its_PBEsol_optical_permittivity": 5.31}, "the_electrodes": {"crystal": "fcc Ir", "face": "Ir(111)", "r²SCAN+rVV10_bulk_a_b_c_A": [3.847, 3.847, 3.847], "principal_strains_to_fit_the_film_percent": [1.8, -0.8], "atomic_planes": 5, "atoms_in_its_first_plane": {"Ir": 7}}, "on_switching": {"about": "Each polarity has its own lowest interfaces, so these include any change in their bonding or registry, which a real electrode may not follow. The effective screening length is ε₀ times the barrier's change over the displacement field's, and is negative where that bonding outweighs the imperfect screening.", "the_bottom_electrode": {"electron_barrier_with_the_polarisation_pointing_away_less_towards_it_eV": {"the_methods_agree_in_sign": "yes"}}, "the_top_electrode": {"electron_barrier_with_the_polarisation_pointing_away_less_towards_it_eV": {"the_methods_agree_in_sign": "yes"}}, "built-in_voltage_as_the_top's_electron_barrier_less_the_bottom's_interpolated_to_no_displacement_field_V": {"r²SCAN+rVV10": 0.36, "PBEsol": 0.33, "LDA": 0.34, "RPBE": 0.33, "TASK": 0.41, "the_methods_agree_in_sign": "yes"}, "mean_of_the_two_electron_barriers_upwards_less_downwards_eV": {"r²SCAN+rVV10": -0.35, "PBEsol": -0.32, "LDA": -0.31, "RPBE": -0.32, "TASK": -0.39, "the_methods_agree_in_sign": "yes"}, "energy_polarised_upwards_less_downwards_J_per_m2": {"r²SCAN+rVV10": -0.15, "PBEsol": -0.12, "LDA": -0.16, "RPBE": 0.07, "the_methods_agree_in_sign": "no", "PBEsol_on_a_finer_k-mesh": -0.12}, "r²SCAN+rVV10_voltage_on_the_top_electrode_that_would_make_both_equally_stable_to_first_order_V": 0.25}, "what_the_change_does": {"about": "These are against the same capacitor with no change. The changed face was searched afresh, so they include any change in its reconstruction or registry, which can outweigh a small change's own effect. The N comes from N₂ at 0 K, with no zero-point energy or correction of the molecule's binding.", "without_the_change": "It stays polar, with 106% of the bulk's polarisation across its middle.", "polarised_upwards": {"outcome": "It stays polar, with 111% of the bulk's polarisation across its middle.", "shift_of_the_top's_electron_barrier_eV": {"the_methods_agree_in_sign": "too close to tell"}, "energy_of_the_change_eV_for_each_atom_added": {"r²SCAN+rVV10": 0.1, "PBEsol": 0.08, "LDA": -0.22, "RPBE": 0.67, "the_methods_agree_in_sign": "no", "PBEsol_on_a_finer_k-mesh": 0.11}}, "polarised_downwards": {"outcome": "It stays polar, with 81% of the bulk's polarisation across its middle.", "shift_of_the_top's_electron_barrier_eV": {"r²SCAN+rVV10": 0.69, "PBEsol": 0.63, "LDA": 0.63, "RPBE": 0.63, "TASK": 0.77, "the_methods_agree_in_sign": "yes"}, "energy_of_the_change_eV_for_each_atom_added": {"r²SCAN+rVV10": 0.31, "PBEsol": 0.25, "LDA": 0.01, "RPBE": 0.58, "the_methods_agree_in_sign": "too close to tell", "PBEsol_on_a_finer_k-mesh": 0.28}}}, "polarised_upwards": {"outcome": "It stays polar, with 111% of the bulk's polarisation across its middle.", "between_the_outermost_cation_planes_A": 14.71, "barriers_at_the_bottom_and_top_eV": {"HSE06's edges on r²SCAN+rVV10's line-up": {"for_electrons": [2.57, 2.72], "for_holes": [3.18, 3.03]}, "r²SCAN+rVV10": {"for_electrons": [2.15, 2.3], "for_holes": [2.44, 2.3]}, "PBEsol": {"for_electrons": [1.85, 1.99], "for_holes": [2.18, 2.04]}, "LDA": {"for_electrons": [1.79, 1.94], "for_holes": [2.18, 2.03]}, "RPBE": {"for_electrons": [1.92, 2.06], "for_holes": [2.22, 2.08]}, "TASK": {"for_electrons": [2.58, 2.74], "for_holes": [2.75, 2.59]}, "PBEsol_on_a_finer_k-mesh": {"for_electrons": [1.85, 1.99], "for_holes": [2.17, 2.04]}}, "r²SCAN+rVV10_in_the_middle": {"upward_polarisation_of_its_structure_at_no_field_uC_per_cm2": 35.4, "upward_displacement_field_uC_per_cm2": 35.8, "strain_across_the_film_percent": -0.1}, "r²SCAN+rVV10_cation_planes_from_the_bottom": {"height_A": [0.0, 2.95, 5.9, 8.85, 11.79, 14.71], "cations'_offset_above_their_layer's_anions_A": [0.14, 0.19, 0.18, 0.18, 0.18, 0.23], "that_offset_in_the_bulk_A": [0.17, 0.17, 0.17, 0.17, 0.17, 0.17], "states_at_the_Fermi_level_per_eV_and_cation": [0.044, 0.0026, 0.00015, 0.00011, 0.002, 0.034], "nearest_phase_of_each_layer": ["polar upwards", "polar upwards", "polar upwards", "polar upwards", "polar upwards", "polar upwards, but distorted"], "cations'_mean_Bader_charge_e": [2.61, 2.67, 2.67, 2.67, 2.67, 2.6]}, "r²SCAN+rVV10_interfaces": {"bottom": {"outermost_cations_to_the_electrode's_first_plane_A": 2.96, "that_plane's_buckling_A": 0.14, "outermost_non-metals'_heights_beyond_those_cations_A": {"O": [0.45, 0.78, 0.87, 1.02]}, "contacts_from_the_film_to_the_electrode": [{"pair": "O–Ir", "per_nm2": 8.8, "shortest_and_mean_A": [1.98, 2.14]}, {"pair": "Hf–Ir", "per_nm2": 15.5, "shortest_and_mean_A": [2.98, 3.45]}, {"pair": "Zr–Ir", "per_nm2": 13.3, "shortest_and_mean_A": [3.07, 3.4]}], "Bader_charge_of_the_electrode's_nearer_half_e_per_nm2": 0.79, "outermost_non-metals'_mean_Bader_charges_e": {"O": -1.21}, "search": "PET-MAD relaxed 192 structures, and DFT tried 2. In J/m² over the chosen one they had 0.00, 0.03 in r²SCAN+rVV10, roughly, and 0.00, 0.07 on PET-MAD."}, "top": {"outermost_cations_to_the_electrode's_first_plane_A": 2.93, "that_plane's_buckling_A": 0.25, "outermost_non-metals'_heights_beyond_those_cations_A": {"N": [1.61, 1.73], "O": [-0.61, 0.74, 0.8, 0.92]}, "contacts_from_the_film_to_the_electrode": [{"pair": "N–Ir", "per_nm2": 13.3, "shortest_and_mean_A": [1.92, 2.04]}, {"pair": "O–Ir", "per_nm2": 6.6, "shortest_and_mean_A": [2.15, 2.18]}, {"pair": "Hf–Ir", "per_nm2": 13.3, "shortest_and_mean_A": [2.86, 3.4]}, {"pair": "Zr–Ir", "per_nm2": 13.3, "shortest_and_mean_A": [3.05, 3.39]}], "Bader_charge_of_the_electrode's_nearer_half_e_per_nm2": 2.65, "outermost_non-metals'_mean_Bader_charges_e": {"N": -1.06, "O": -1.24}, "search": "PET-MAD relaxed 192 structures, and DFT tried 4. In J/m² over the chosen one they had 0.17, 0.00, 0.03, 0.19 in r²SCAN+rVV10, roughly, and -0.03, 0.00, 0.03, 0.03 on PET-MAD."}}, "r²SCAN+rVV10_structure": {"formula": "O48Hf12Zr12N2Ir35", "cell_A": [[-3.486, 6.227, 0.0], [-7.27, 0.0, 0.0], [-1.766, -1.414, 29.459]], "only_these_atoms_are_printed": "those from 0.7 Å inside the outermost cations' planes to 3.7 Å outside", "atoms_x_y_z_A": "Ir -6.47 0.16 -3.02; Ir -5.87 2.78 -3.00; Ir -7.94 4.57 -3.00; Ir -3.89 1.02 -2.99; Ir -1.24 1.88 -2.92; Ir -5.35 5.45 -2.88; Ir -3.31 3.69 -2.88; O -7.92 4.51 -1.02; O -1.09 1.65 -0.87; O -3.33 4.15 -0.78; O -5.51 5.35 -0.50; O -5.65 1.17 -0.45; Hf -3.55 6.19 -0.18; Zr -5.20 3.17 -0.03; Zr -3.92 0.00 -0.01; Hf -8.98 3.24 0.22; O -3.45 2.01 0.55; O -8.62 3.68 14.10; O -5.06 5.48 14.12; Hf -6.75 4.35 14.60; Zr -3.20 4.32 14.66; Zr -1.02 1.32 14.68; Hf -4.81 1.36 14.93; O -6.69 0.12 15.45; O -2.82 1.70 15.52; O -4.86 3.42 15.64; N -7.53 5.55 16.33; N -7.94 2.75 16.44; Ir -2.03 1.64 17.53; Ir -8.68 4.32 17.53; Ir -3.43 6.05 17.59; Ir -4.14 3.44 17.67; Ir -4.61 0.75 17.71; Ir -6.06 5.25 17.71; Ir -6.59 2.50 17.78"}}, "polarised_downwards": {"outcome": "It stays polar, with 81% of the bulk's polarisation across its middle.", "between_the_outermost_cation_planes_A": 14.73, "barriers_at_the_bottom_and_top_eV": {"HSE06's edges on r²SCAN+rVV10's line-up": {"for_electrons": [2.75, 3.25], "for_holes": [2.98, 2.48]}, "r²SCAN+rVV10": {"for_electrons": [2.33, 2.83], "for_holes": [2.25, 1.74]}, "PBEsol": {"for_electrons": [2.01, 2.47], "for_holes": [2.0, 1.54]}, "LDA": {"for_electrons": [1.95, 2.41], "for_holes": [2.01, 1.54]}, "RPBE": {"for_electrons": [2.08, 2.54], "for_holes": [2.04, 1.58]}, "TASK": {"for_electrons": [2.76, 3.34], "for_holes": [2.55, 1.97]}, "PBEsol_on_a_finer_k-mesh": {"for_electrons": [2.01, 2.46], "for_holes": [2.0, 1.55]}}, "upward_field_in_the_film_MV_per_cm": {"r²SCAN+rVV10": 3.4, "PBEsol": 3.1, "LDA": 3.1, "RPBE": 3.1, "TASK": 3.9}, "r²SCAN+rVV10_in_the_middle": {"upward_polarisation_of_its_structure_at_no_field_uC_per_cm2": -25.8, "upward_displacement_field_uC_per_cm2": -24.2, "strain_across_the_film_percent": 0.1}, "r²SCAN+rVV10_cation_planes_from_the_bottom": {"height_A": [0.0, 2.93, 5.88, 8.83, 11.79, 14.73], "cations'_offset_above_their_layer's_anions_A": [-0.2, -0.14, -0.15, -0.14, -0.14, -0.14], "that_offset_in_the_bulk_A": [-0.17, -0.17, -0.17, -0.17, -0.17, -0.17], "states_at_the_Fermi_level_per_eV_and_cation": [0.063, 0.0039, 0.00015, 8.8e-05, 0.0013, 0.024], "nearest_phase_of_each_layer": ["polar downwards, but distorted", "polar downwards", "polar downwards", "polar downwards", "polar downwards", "polar downwards"], "cations'_mean_Bader_charge_e": [2.56, 2.67, 2.67, 2.67, 2.68, 2.64]}, "r²SCAN+rVV10_interfaces": {"bottom": {"outermost_cations_to_the_electrode's_first_plane_A": 2.8, "that_plane's_buckling_A": 0.19, "outermost_non-metals'_heights_beyond_those_cations_A": {"O": [-0.24, 0.65, 0.76, 0.8]}, "contacts_from_the_film_to_the_electrode": [{"pair": "O–Ir", "per_nm2": 6.6, "shortest_and_mean_A": [2.03, 2.08]}, {"pair": "Zr–Ir", "per_nm2": 15.5, "shortest_and_mean_A": [2.91, 3.34]}, {"pair": "Hf–Ir", "per_nm2": 13.3, "shortest_and_mean_A": [2.95, 3.3]}], "Bader_charge_of_the_electrode's_nearer_half_e_per_nm2": -1.08, "outermost_non-metals'_mean_Bader_charges_e": {"O": -1.24}, "search": "PET-MAD relaxed 192 structures, and DFT tried 3. In J/m² over the chosen one they had 0.00, 0.08, 0.00 in r²SCAN+rVV10, roughly, and 0.00, 0.04, 0.06 on PET-MAD."}, "top": {"outermost_cations_to_the_electrode's_first_plane_A": 3.33, "that_plane's_buckling_A": 0.41, "outermost_non-metals'_heights_beyond_those_cations_A": {"N": [2.14, 2.22], "O": [0.58, 0.6, 1.02, 1.29]}, "contacts_from_the_film_to_the_electrode": [{"pair": "N–Ir", "per_nm2": 13.3, "shortest_and_mean_A": [1.92, 1.98]}, {"pair": "O–Ir", "per_nm2": 4.4, "shortest_and_mean_A": [2.05, 2.08]}, {"pair": "Hf–Ir", "per_nm2": 8.8, "shortest_and_mean_A": [3.34, 3.54]}, {"pair": "Zr–Ir", "per_nm2": 6.6, "shortest_and_mean_A": [3.52, 3.65]}], "Bader_charge_of_the_electrode's_nearer_half_e_per_nm2": 3.96, "outermost_non-metals'_mean_Bader_charges_e": {"N": -0.88, "O": -1.22}, "search": "PET-MAD relaxed 192 structures, and DFT tried 4. In J/m² over the chosen one they had 0.00, 0.23, 0.18, 0.15 in r²SCAN+rVV10, roughly, and 0.00, 0.15, 0.16, 0.21 on PET-MAD."}}, "r²SCAN+rVV10_structure": {"formula": "O48Hf12Zr12N2Ir35", "cell_A": [[-3.486, 6.227, 0.0], [-7.27, 0.0, 0.0], [0.728, 2.29, 29.744]], "only_these_atoms_are_printed": "those from 0.7 Å inside the outermost cations' planes to 3.7 Å outside", "atoms_x_y_z_A": "Ir -8.13 2.08 -2.87; Ir -6.08 0.31 -2.86; Ir -2.87 3.86 -2.82; Ir -5.50 2.95 -2.82; Ir -7.57 4.77 -2.80; Ir -3.44 1.24 -2.76; Ir -4.88 5.69 -2.68; O -5.70 2.85 -0.80; O -7.77 4.55 -0.76; O -4.27 6.08 -0.65; Zr -9.69 4.94 -0.09; Zr -7.53 1.95 -0.03; Hf -5.87 4.85 -0.03; Hf -4.02 1.96 0.14; O -2.13 2.71 0.24; O -5.74 0.73 0.54; O -7.34 4.26 14.20; Hf -1.76 2.98 14.62; Zr -5.59 3.05 14.69; Zr -3.40 0.03 14.75; O -5.21 0.94 14.75; Hf -7.21 0.00 14.87; O -5.13 5.06 15.31; O -7.36 1.98 15.34; O -9.65 4.62 15.76; O -2.67 1.74 16.03; N -7.70 5.85 16.88; N -5.32 2.65 16.95; Ir -9.04 4.63 17.78; Ir -2.21 1.99 18.01; Ir -6.95 2.82 18.07; Ir -4.90 1.06 18.09; Ir -6.29 5.56 18.15; Ir -4.30 3.79 18.16; Ir -0.34 0.14 18.18"}}, "run_times": ["r²SCAN+rVV10 relaxation of the film's bulk crystal in VASP (12 atoms): 830 s on 32 vCPUs (AMD EPYC).", "r²SCAN+rVV10, PBEsol, LDA, RPBE, TASK band edges of the film's bulk crystal in VASP (12 atoms): 117 s on 32 vCPUs (AMD EPYC).", "HSE06 band edges of the film's bulk crystal in VASP (12 atoms): 3,415 s on 32 vCPUs (AMD EPYC).", "r²SCAN+rVV10 Berry phases and PBEsol optical permittivity of the film's bulk crystal in VASP (12 atoms): 938 s on 32 vCPUs (AMD EPYC).", "r²SCAN+rVV10 relaxation of an electrode's bulk crystal in VASP (4 atoms): 359 s on 16 vCPUs (AMD EPYC).", "r²SCAN+rVV10 relaxation and single points of a molecule in VASP (2 atoms): 178 s on 16 vCPUs (AMD EPYC).", "search for an interface's structure with the learned potential PET-MAD, 4 runs (71 to 73 atoms): 267 to 578 s each on 32 vCPUs (AMD EPYC, Intel Xeon).", "first relaxation of a capacitor with the learned potential PET-MAD, 15 runs (83 to 109 atoms): 11 to 20 s each on 8 vCPUs (AMD EPYC, Intel Xeon).", "r²SCAN+rVV10 relaxation of a capacitor in VASP, with steps from PET-MAD, 15 runs (83 to 109 atoms): 1,049 to 3,080 s each on 32 vCPUs (AMD EPYC, Intel Xeon).", "r²SCAN+rVV10 single point of a capacitor in VASP, with Bader charges by critic2, 3 runs (107 to 109 atoms): 960 to 1,265 s each on 32 vCPUs (AMD EPYC, Intel Xeon).", "PBEsol, LDA, RPBE single points of a capacitor in VASP, 3 runs (107 to 109 atoms): 667 to 883 s each on 32 vCPUs (AMD EPYC).", "PBEsol single point of a capacitor in VASP, 3 runs (107 to 109 atoms): 666 to 824 s each on 32 vCPUs (AMD EPYC, Intel Xeon).", "r²SCAN+rVV10 single point of a capacitor with spin in VASP, 3 runs (107 to 109 atoms): 1,402 to 2,441 s each on 32 vCPUs (AMD EPYC, Intel Xeon).", "TASK single point of a capacitor in VASP, 3 runs (107 to 109 atoms): 782 to 1,173 s each on 32 vCPUs (AMD EPYC, Intel Xeon).", "r²SCAN+rVV10 band edges and Berry phase of a crystal that repeats the film's middle in VASP, 3 runs (12 atoms): 64 to 93 s each on 32 vCPUs (AMD EPYC, Intel Xeon)."]}